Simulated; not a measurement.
{"formula": "Cu3Ag", "space_group": "P4/nmm", "property": "relaxed structure and formation energy", "method": {"name": "r²SCAN", "program": "dft", "known_error": "On alloys and other crystals with few anions or none in our tests, it missed measured formation enthalpies by 0.05 eV per atom and volumes by 1.5% on average. Its competing phases and elements may have used one too. Put on one zero, their energies agreed within 0.13 meV per atom in nine of ten, but about one magnetic run in fifty ended in another state."}, "notes": ["A learned potential took the relaxation's first steps, and DFT finished it. No distortion of lower symmetry was looked for, except any that an order of spins or orbitals brings, so the crystal may be unstable against one.", "The hull is built from a list of measured and predicted phases of these elements, in the same method. Most of those were relaxed by a learned potential and then loosely by DFT, which in a few left the potential's cell as it was.", "In our tests the cohesive energies of 22 transition metals missed by 0.4 eV per atom on average, and a compound carries its elements' errors in proportion.", "The states at the Fermi level are averaged over about 0.1 eV.", "A label such as Cu1 counts that element's sites, in the structure's order.", "The formation energy is relative to fcc Cu and fcc Ag."], "structure": {"origin_choice": 2, "cell": {"a": 2.719, "c": 14.004}, "sites": [["Cu", "2c", 0.25, 0.25, 0.0561], ["Cu", "2c", 0.25, 0.25, 0.3312], ["Cu", "2c", 0.25, 0.25, 0.5561], ["Ag", "2c", 0.25, 0.25, 0.8064]], "relaxed_in": "r²SCAN", "before_relaxation": {"source": "a calculated one from the Open Quantum Materials Database", "space_group": "P4/nmm", "origin_choice": 2, "cell": {"a": 2.744, "c": 14.21}, "sites": [["Cu", "2c", 0.25, 0.25, 0.0559], ["Cu", "2c", 0.25, 0.25, 0.3305], ["Cu", "2c", 0.25, 0.25, 0.5563], ["Ag", "2c", 0.25, 0.25, 0.8069]]}}, "values": {"formation_energy_eV_per_atom": 0.081, "energy_above_hull_meV_per_atom": 81, "cohesive_energy_eV_per_atom": 3.56, "band_gap_eV": 0.0, "states_at_fermi_level_per_eV_per_atom": 0.28, "unenhanced_sommerfeld_coefficient_mJ_per_K2_per_mol_of_atoms": 0.66, "density_g_per_cm3": 9.58, "volume_Å3_per_atom": 12.94, "magnetic_order": "none", "dimensions_of_bonding": 3, "is_polar": false, "nearest_neighbours_Å": {"Cu–Cu": 2.48, "Ag–Ag": 2.72}, "neighbours": {"Cu1": "8 Cu (4 at 2.48 and 4 at 2.72 Å) and 4 Ag at 2.72 Å [cuboctahedron]", "Cu2": "8 Cu (4 at 2.49 and 4 at 2.72 Å) and 4 Ag at 2.72 Å [cuboctahedron]", "Cu3": "12 Cu (4 at 2.48, 4 at 2.49 and 4 at 2.72 Å) [cuboctahedron]", "Ag": "4 Ag at 2.72 Å and 8 Cu at 2.72 Å [cuboctahedron]"}, "lowest_mixture_of_other_formulas": [{"formula": "Cu", "share_of_atoms": 0.75}, {"formula": "Ag", "share_of_atoms": 0.25}], "energy_above_that_mixture_meV_per_atom": 81}, "notes_on_the_results": {"notes": ["Another structure of this formula, one from OQMD in space group P4/nmm too but with its atoms arranged differently, lies 23 meV per atom below the crystal. That structure has a formation energy of 0.058 eV per atom and 12.9 Å³ per atom, and is listed with 8 atoms in its primitive cell. On its own mesh of k-points, that structure's gap is zero in r²SCAN.", "No lower state came from starting with parallel spins."]}, "run_times": {"relaxation_and_ground_state": ["The learned potential PET-MAD, first guess at the structure, which DFT may not use (8 atoms): 19 s on 4 vCPUs (Intel Xeon).", "r²SCAN single point, 5 runs (8 atoms): from 7 s (324 k-points, light settings) to 16 s (900 k-points) on 4 vCPUs (AMD EPYC), summing to 63 s.", "r²SCAN relaxation (8 atoms, 392 k-points, 5 steps): 18 s on 4 vCPUs (AMD EPYC).", "r²SCAN single point with band energies (8 atoms, 392 k-points, bands at 213 k-points): 19 s on 4 vCPUs (AMD EPYC).", "Together these used 7.9 vCPU-minutes."]}}